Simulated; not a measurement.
{"what": "Modifying a surface, as before an etch: added I, on bare Nb(110)", "coverage": "12 I atoms in the cell, which is 13.0 per nm², or 1 for each (1×1) cell of the unreconstructed face", "series": "The coverage changes, through 1, 3, 4, 6, 9 and 12 in the cell.", "method": "Plane-wave PAW DFT in our DFT code, with a smooth cutoff centred on 570 eV, a shifted 3×4 mesh, a dipole correction, and Gaussian smearing of 0.2 eV, extrapolated to zero. Slabs and gases were relaxed in r²SCAN+rVV10. RPBE and rev-vdW-DF2 are single points on the r²SCAN+rVV10 structures and lattice, and of those only rev-vdW-DF2 has dispersion. The cell keeps the untreated lattice, so a modified layer can be strained. Energies have no zero-point, thermal or spin–orbit terms, and none is a barrier. Each slab's energy had a search for lower electronic states, spin-polarised ones included. Each gas is the lowest of a few shapes, in each functional's own lowest spin, which needn't be the measured ground state.", "starting_surface": "Nb₆₀, over 92.1 Å². The slab was cut from the bulk crystal, with 5 atomic layers. The lowest 2 are held at the bulk's places.", "search": "Basin hopping with short anneals, on the learned potentials PET-MAD-XS and PET-MAD-S (1.6), which have no spin, tried 22,659 structures, with the added atoms on the surface, in its bonds and beneath it. From the lowest, 400 more were tried on another learned potential. In at least one round the lowest there didn't count, as part of its layer had come off or stood too high. The lowest structures at a lower coverage (repeated at other sites) and with other added elements were also tried here, first on a learned potential. The surface's own atoms could move, but none was added or lost. A structure didn't count if a molecule had come off, if two like added atoms had bonded, if one lay among the held atoms, or if it stood over 6 Å above the starting top. DFT calculated 20 of them and relaxed 5, with PET-MAD-S choosing the optimiser's steps. DFT ranked them without spin, apart from the few that had a search for lower states, and then tried 16 of the others again with spin. The lowest in this cell needn't be the real surface's form, nor one that it can reach.", "known_errors": "This kind's check against measurements passed for structures, and missed for energies and levels. In r²SCAN+rVV10, 25 bond lengths of adatoms on metals, Si and Ge were off by a mean 1.3% (0.03 Å), and the commonest site was right in all 30 layers, though for I on Ni(100) the lowest structure was a rebuilt one, and not the measured overlayer. It overbound H, O, Cl and I on metals by a mean 12% of the bond to the free atom (0.41 eV in 14 cases, against a mark of 8%), and by 28% in the four with a halogen. On those 14, rev-vdW-DF2 erred by 12% and RPBE by 5%. They take the lowest calculated coverage, which can be below the measured one. In r²SCAN+rVV10, eight changes of a work function, ionisation energy or electron affinity were off by a mean 38% (0.51 eV, against a mark of 25%), and 11 of 12 measured signs were right. The largest error was 87% (2.6 eV), for O on diamond, where the search found a rebuilt layer that the real surface needn't have. Against nine measured enthalpies of reactions among main-group gases, the bare electronic energies were off by a mean 2% (0.16 eV) in r²SCAN+rVV10, 8% in RPBE, 5% in rev-vdW-DF2 and 2% in HSE06. Against four of tungsten's fluorides, which also lack spin–orbit coupling, r²SCAN+rVV10 overbound by a mean 7% (0.9 eV). Removal energies haven't been checked against measurements, and aren't etch rates. They can jump by several eV between coverages, with how well the hole heals. Of about 1,600 whose remaining atoms another calculation also reached, a fifth were over 10% lower with the rest in its lowest known form. RPBE's removal energies can be far below the others'. In one test each on Si, TiN and HfO₂, relaxing the slabs in RPBE at its own volume raised them by 1, 5 and 19% (up to 0.65 eV), which closed under a fifth of that difference. A second search, twice as hard and from another seed, ended over 0.05 eV a cell above or below the first in 3 of 78 plain overlayers, and in 33 of 76 rebuilt layers. Those 33 differed by a median 3% of the mean reaction energy (0.04 eV), and four by over 10%. On the same structures and one k-point, VASP differed from our DFT code by a mean 0.7% in both 173 reaction energies (0.01 eV) and 100 removal energies (0.03 eV). Lower structures can still have been missed. A rebuilt layer's shift of levels depends on the structure that its search ended in, which all the methods share. In 76 such layers a second search moved it by a mean 22% (0.24 eV) in r²SCAN+rVV10, and by up to 2 eV, with a change of sign. It moved 78 plain overlayers' shifts by a mean 4%, and seven of those by 0.05 to 0.5 eV.", "lowest_structure_in_r²SCAN+rVV10": "Back bonds broken in the cell: 14. Added atoms that lie beneath a neighbour: 1. Atoms other than H, N, O, S and halogens that lie over 1.2 Å from the starting places that they best match: 3 Nb (up to 5.4 Å; 3 lifted by over 1.5 Å, and at most 4.6). New bonds among the surface's own atoms: 5 Nb–Nb.", "reaction_energies_eV (negative is downhill)": [{"reaction": "1/2 I₂(g) → I(surface)", "mean_from_the_starting_surface": {"r²SCAN+rVV10": -1.79, "RPBE": -1.04, "rev-vdW-DF2": -1.58}, "methods_on_its_sign": "they agree", "mean_from_9_to_12_in_the_cell": {"r²SCAN+rVV10": -0.57, "RPBE": -0.08, "rev-vdW-DF2": -0.46}}, {"reaction": "I(g) → I(surface)", "mean_from_the_starting_surface": {"r²SCAN+rVV10": -2.84, "RPBE": -2.04, "rev-vdW-DF2": -2.7}, "methods_on_its_sign": "they agree"}, {"reaction": "HI(g) → I(surface) + 1/2 H₂(g)", "mean_from_the_starting_surface": {"r²SCAN+rVV10": -1.74, "RPBE": -1.01, "rev-vdW-DF2": -1.57}, "methods_on_its_sign": "they agree"}], "taking_off_an_atom": {"about": "The energy to take one atom of the surface into the gas, alone or with ligands from within 5 Å. PET-MAD-S ranked up to 12 unlike atoms that have enough within that reach, mostly with only their own and the nearest others, and DFT relaxed what the easiest of those left behind. That had no further search, so each value is an upper bound on its reaction's energy in this cell. A lone atom was taken from a modified site. Bonds and moves are net changes, since a like atom can drop into the hole. Only these products were tried.", "from_this_surface": [{"leaves_as": "NbI₂(g)", "its_unpaired_electrons_in_r²SCAN+rVV10": 3, "energy_eV": {"r²SCAN+rVV10": 3.73, "RPBE": 2.28, "rev-vdW-DF2": 3.98}, "methods_on_the_sign": "they agree", "bonds_cut": {"Nb–Nb": 2, "Nb–I": 3}, "its_ligands": "It had 2 of its 2 ligands already.", "atoms_tried": 3, "largest_move_of_the_rest_Å": 0.78}, {"leaves_as": "NbI₃(g)", "its_unpaired_electrons_in_r²SCAN+rVV10": 2, "energy_eV": {"r²SCAN+rVV10": 2.58, "RPBE": 0.73, "rev-vdW-DF2": 2.69}, "methods_on_the_sign": "they agree", "bonds_cut": {"Nb–Nb": 2, "Nb–I": 3}, "net_bonds_gained_by_the_rest": {"Nb–I": -2}, "its_ligands": "It had 3 of its 3 ligands already.", "atoms_tried": 3, "largest_move_of_the_rest_Å": 1.39}, {"leaves_as": "NbI₅(g)", "its_unpaired_electrons_in_r²SCAN+rVV10": 0, "energy_eV": {"r²SCAN+rVV10": 2.19, "RPBE": -0.85, "rev-vdW-DF2": 1.99}, "methods_on_the_sign": "they disagree, though the two with dispersion agree", "bonds_cut": {"Nb–Nb": 2, "Nb–I": 6}, "net_bonds_gained_by_the_rest": {"Nb–I": -1, "Nb–Nb": 1}, "its_ligands": "It had 5 of its 5 ligands, but by the net change it left 1 of those behind, and took 1 from other atoms.", "atoms_tried": 3, "largest_move_of_the_rest_Å": 2.35}], "from_the_starting_surface": [{"leaves_as": "Nb(g)", "its_unpaired_electrons_in_r²SCAN+rVV10": 5, "energy_eV": {"r²SCAN+rVV10": 8.08, "RPBE": 7.62, "rev-vdW-DF2": 8.63}, "methods_on_the_sign": "they agree", "bonds_cut": {"Nb–Nb": 6}, "atoms_tried": 2, "largest_move_of_the_rest_Å": 0.13}]}, "the_modified_layer": {"about": "All in r²SCAN+rVV10, as means over each group. For the surface's own atoms, two numbers are the values before and after the modification. Bonds are judged by distance. A back bond joins two of the starting surface's atoms, other than H and terminal groups, and counts as broken once it's 25% longer or another atom has gone into it. ICOHP (more negative for a stronger covalent bond, and not a bond energy) and the bond order ICOBI come from our DFT code's own, still provisional projection, and compare only between bonds of the same elements. Bader's charges are left out where their basins are in doubt. Löwdin's depend on the projection, and show only trends.", "added_atoms": [{"atoms": "4 I, bonded to 3 Nb", "height_over_those_Å": 1.58, "Bader_charge_e": -0.51, "Löwdin_charge_e": -0.02, "I–Nb": {"length_Å": 2.921, "range_Å": [2.78, 3.08], "ICOHP_eV": -1.94, "ICOBI": 0.37}}, {"atoms": "2 I, bonded to 2 Nb", "height_over_those_Å": 1.89, "Bader_charge_e": -0.44, "Löwdin_charge_e": -0.1, "I–Nb": {"length_Å": 2.837, "range_Å": [2.77, 2.9], "ICOHP_eV": -2.47, "ICOBI": 0.53}}, {"atoms": "2 I, bonded to 1 Nb", "height_over_those_Å": 0.63, "Bader_charge_e": -0.51, "Löwdin_charge_e": -0.33, "I–Nb": {"length_Å": 2.808, "ICOHP_eV": -2.99, "ICOBI": 0.73}}, {"atoms": "2 I, bonded to 4 Nb", "height_over_those_Å": 1.37, "Bader_charge_e": -0.55, "Löwdin_charge_e": 0.02, "I–Nb": {"length_Å": 2.99, "range_Å": [2.78, 3.15], "ICOHP_eV": -1.61, "ICOBI": 0.28}}, {"atoms": "1 I, bonded to 4 Nb, with at least one of those over 0.6 Å above it", "height_over_those_Å": -0.62, "Bader_charge_e": -0.55, "Löwdin_charge_e": 0.28, "I–Nb": {"length_Å": 2.871, "range_Å": [2.77, 2.98], "ICOHP_eV": -1.84, "ICOBI": 0.33}}, {"atoms": "1 I, bonded to 5 Nb", "height_over_those_Å": 1.23, "Bader_charge_e": -0.66, "Löwdin_charge_e": 0.25, "I–Nb": {"length_Å": 2.942, "range_Å": [2.77, 3.15], "ICOHP_eV": -1.56, "ICOBI": 0.24}}], "lowest_and_highest_added_atom_over_the_starting_top_Å": [-0.09, 5.7], "mean_distance_to_the_nearest_like_added_atom_Å": {"I": 3.62}, "the_surface's_atoms": [{"atoms": "6 Nb, bonded to 1 I of the added atoms", "rise_Å": 0.02, "Bader_charge_e": [0.0, 0.11], "change_of_Löwdin_charge_e": -0.01, "back_bonds_an_atom": {"before": 7.0, "kept": 6.0, "broken": 1.0, "new": {"Nb": 0.5}}, "kept_back_bonds": {"to": "Nb", "length_Å": [2.837, 2.845], "ICOHP_eV": [-1.97, -2.0], "ICOBI": [0.516, 0.531]}}, {"atoms": "4 Nb, bonded to 2 I of the added atoms", "rise_Å": 0.04, "Bader_charge_e": [-0.1, 0.27], "change_of_Löwdin_charge_e": 0.11, "back_bonds_an_atom": {"before": 6.0, "kept": 5.2, "broken": 0.8, "new": {"Nb": 0.2}}, "kept_back_bonds": {"to": "Nb", "length_Å": [2.824, 2.854], "ICOHP_eV": [-2.13, -2.05], "ICOBI": [0.602, 0.582]}}, {"atoms": "2 Nb, bonded to 3 I of the added atoms", "rise_Å": 0.13, "Bader_charge_e": [-0.1, 0.35], "change_of_Löwdin_charge_e": 0.11, "back_bonds_an_atom": {"before": 6.0, "kept": 5.5, "broken": 0.5}, "kept_back_bonds": {"to": "Nb", "length_Å": [2.826, 2.877], "ICOHP_eV": [-2.13, -1.93], "ICOBI": [0.601, 0.559]}}, {"atoms": "3 lifted Nb, bonded to 5 I of the added atoms", "rise_Å": 3.31, "Bader_charge_e": [-0.1, 0.96], "change_of_Löwdin_charge_e": 0.29, "back_bonds_an_atom": {"before": 6.0, "kept": 0.7, "broken": 5.3, "new": {"Nb": 2.7}}, "kept_back_bonds": {"to": "Nb", "length_Å": [2.846, 3.065], "ICOHP_eV": [-2.18, -1.39], "ICOBI": [0.608, 0.418]}}], "broken_back_bonds_in_the_cell": 14}, "levels_eV": {"work_function_before_and_after": {"r²SCAN+rVV10": [4.69, 4.92], "RPBE": [4.38, 4.68], "rev-vdW-DF2": [4.72, 4.95]}, "its_change": {"r²SCAN+rVV10": 0.23, "RPBE": 0.3, "rev-vdW-DF2": 0.23}}, "other_structures": {"others_that_r²SCAN+rVV10_relaxed_to_within_0.01_to_0.2_eV_a_cell": 1, "some_with_other_sites_or_bonds (which needn't be the next lowest)": [{"r²SCAN+rVV10_energy_above_this_one_eV_a_cell": 0.83, "added_atoms": "5 I bonded to 2 Nb; 2 I bonded to 3 Nb; 2 I bonded to 5 Nb, with at least one of those over 0.6 Å above it; 2 I bonded to 6 Nb; 1 I bonded to 4 Nb. Broken bonds of the surface's own: 19. New ones: 14."}]}, "structure": {"about": "Relaxed in r²SCAN+rVV10, in Cartesian Å, and without its 36 deepest atoms.", "cell": [[10.925, 0.0, 0.0], [-3.973, 8.427, 0.0], [0.0, 0.0, 29.0]], "added": ["I 7.35 6.90 16.92", "I 1.16 2.07 16.74", "I 8.26 2.59 16.72", "I 3.72 7.24 15.91", "I -0.24 4.65 14.52", "I 7.10 4.97 13.86", "I 3.26 3.32 13.85", "I -1.49 8.05 13.76", "I 6.30 1.41 13.59", "I 5.83 8.38 13.08", "I 1.99 6.35 12.29", "I 4.96 4.99 11.13"], "others": ["Nb 9.90 0.58 15.78", "Nb 0.68 2.04 13.92", "Nb 8.86 2.66 13.89", "Nb -0.57 4.80 11.56", "Nb 7.42 3.39 11.41", "Nb -2.82 6.23 11.39", "Nb 1.39 0.73 11.33", "Nb 1.87 3.42 11.32", "Nb 4.37 2.01 11.30", "Nb 9.89 2.11 11.22", "Nb -0.11 7.82 11.21", "Nb 6.83 0.52 10.94", "Nb 1.07 5.59 9.09", "Nb -1.98 4.22 9.03", "Nb -1.47 7.00 9.02", "Nb 6.91 8.35 9.01", "Nb 0.45 2.81 8.99", "Nb 5.93 2.80 8.98", "Nb 6.57 5.60 8.97", "Nb 2.89 1.40 8.96", "Nb 3.44 4.13 8.94", "Nb 8.38 1.41 8.92", "Nb 3.99 7.00 8.91", "Nb 5.41 0.02 8.85"]}, "run_times": ["r²SCAN+rVV10 relaxation of the starting surface in our DFT code, with other functionals' single points (60 atoms): 4,044 s on 16 vCPUs (Intel Xeon).", "r²SCAN+rVV10 relaxations of a gas in our DFT code, with other functionals' single points, 8 runs (1 to 6 atoms): 29 to 2,654 s each on 8 vCPUs (AMD EPYC, AMD EPYC 9755, Intel Xeon).", "relaxations with the treatment undone, on the learned potential PET-MAD-S (1.6): 13 s on 32 vCPUs (AMD EPYC 9755).", "r²SCAN+rVV10 relaxations of the surfaces that products leave behind, in our DFT code, with other functionals' single points, 2 runs (59 to 69 atoms): 915 to 5,505 s each on 32 vCPUs (AMD EPYC, Intel Xeon 6975P-C).", "basin hopping on the learned potentials PET-MAD-XS and PET-MAD-S (1.6), 2 runs (72 atoms): 1,025 to 1,038 s each on 16 vCPUs (AMD EPYC, Intel Xeon).", "random changes to structures, with no calculation, 2 runs: 5 to 6 s each on 4 vCPUs (Intel Xeon).", "relaxations with a learned potential, and not DFT, 4 runs (72 atoms): 1 to 21 s each on one shared H100.", "r²SCAN+rVV10 relaxations of a coverage's candidates in our DFT code, with other functionals' single points, 2 runs (72 atoms): 3,840 to 4,556 s each on 32 vCPUs (AMD EPYC).", "a look for atoms to remove, on the learned potential PET-MAD-S (1.6): 55 s on 32 vCPUs (AMD EPYC 9755)."]}